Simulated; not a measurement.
{"formula": "Rb4KHg3F12", "space_group": "Im-3m", "property": "magnetic ground state among collinear orders", "method": {"name": "r²SCAN", "program": "dft", "known_error": "On oxides and halides that come out as metals without a U in our tests, it told rightly whether a magnet has a net moment or is an antiferromagnet in 25 of 44, and gave moments to 32 of 38 that have no magnetic order. Its competing phases and elements may have used any of our builds. Put on one zero, their energies agreed within 0.13 meV per atom in nine of ten, but about one magnetic run in fifty ended in another state."}, "notes": ["The moments are spins alone, and a site's is that within a sphere whose radius is about 0.4 of its atom's shortest bond.", "A label such as F1 counts that element's sites, in the structure's order.", "The values with spin–orbit coupling rest on a further run, with no atom moved and the spins started along c. All the others leave it out.", "Without a U, r²SCAN can turn an insulating oxide or halide with moments into a metal.", "r²SCAN can give a metal moments that are too large, or that the real one lacks, and can choose the wrong order."], "caution": "Some of these results are doubtful; see the notes after them.", "structure": {"cell": {"a": 9.161}, "sites": [["Rb", "8c", 0.25, 0.25, 0.25], ["K", "2a", 0, 0, 0], ["Hg", "6b", 0, 0.5, 0.5], ["F", "12d", 0.25, 0, 0.5], ["F", "12e", 0.2686, 0, 0]], "relaxed_in": "r²SCAN", "starting_structure": "a calculated one from the Alexandria database"}, "values": {"magnetic_order": "ferromagnetic", "kind_of_order_is_decided_in_this_method": false, "net_moment_μB_per_formula_unit": 1.0, "magnetisation_T": 0.03, "site_moments_μB": {"Hg": 0.12, "F1": 0.06, "F2": 0.06}, "spin_polarisation_at_fermi_level_percent": -99, "whole_band_gap_of_the_insulating_spin_eV": 2.94, "with_spin_orbit": {"net_spin_moment_μB_per_formula_unit": 0.96}, "without_it_on_the_same_k_points": {"net_spin_moment_μB_per_formula_unit": 1.0}, "list_of_orders": [{"order": "parallel spins", "energy_meV_per_magnetic_atom": 0}, {"order": "no moments", "energy_meV_per_magnetic_atom": 12.4}]}, "ground_state": {"method": "r²SCAN", "program": "dft", "energy_above_hull_meV_per_atom": 1}, "notes_on_the_results": {"notes": ["A rougher run with slight opposed spins ended close enough in energy to parallel spins that those may not be the lowest, so the kind of order isn't decided.", "By their coarse meshes of k-points, the list's energies can be several meV off.", "The polarisation is averaged over about 0.1 eV, and is negative since it favours the minority spin.", "The pairs that F bridges at over 140° are Hg–F–Hg at 4.58 Å (180°).", "This is the lowest state found from five collinear starts. The list's distances and energies, per Hg, are from rougher runs with fewer k-points, on the structure relaxed from parallel spins. With the full k-points, and relaxed only where that promised a gain, the best other state lies 17.0 meV per Hg higher. One rougher run, whose opposed spins are slight within the atomic spheres, ended 6.5 meV per Hg above parallel spins, and isn't counted among the other states. So parallel spins may lead by less or not at all.", "The ground state's Fermi level lies about 0.2 eV below a gap of about 2.6 eV, with 1 hole between them for every 20 atoms. A functional without exact exchange, or a high symmetry, can spread out a carrier that the real crystal traps. It is a half-metal, with its gap in the majority spin."]}}